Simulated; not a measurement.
{"formula": "PuPO4", "space_group": "P2_1/c", "property": "orbital make-up of the electronic states", "method": {"name": "r²SCAN+U (U = 1 eV on Pu), with Löwdin's projections of the states", "program": "dft", "known_error": "We haven't tested it with a U on an f shell, and without a U another choice of orbitals often changes a share by 10 to 60% of itself, and typically moves a centre by 0.1 eV, or by 0.3 for an early metal's d and 0.7 for a metal's p."}, "notes": ["The DFT code projects the states on free atoms' orbitals, made orthogonal by Löwdin's method, and our own script averages over energy, so counts and shares are approximate.", "A shell's centre is the mean energy of the middle 80% of its filled states, over all its element's atoms, and its marks are the means around their 10% and 90% points. Its count includes its share of the bonds, so a formally empty shell has one too.", "What a shell has below the lowest energy that is counted, as in the 2s bands of N, O and F, is left out, so its count can be short.", "Energies are from the valence-band top, and states are counted down to −12 eV. A shell may have gaps between its marks, so its centre is a mean and needn't be a level. Weight in a distant band can pull a mark far out, and the centre too.", "The U lowers the filled states of the shell that it acts on and raises the empty ones, so these figures depend on its size.", "In reality the 5f states of Pu are much changed by spin–orbit coupling and by correlation, which are left out, so their figures are only a rough guide.", "The shares of the highest filled and the lowest empty state are means over any states that are degenerate with them. Those within 0.3 eV can differ, since a flatter band nearby can outweigh that state.", "The rest of the states lies in shells that aren't named, such as most elements' outer s, or in no orbital, as between the atoms. Most metals' empty p shells aren't projected on, so their neighbours' counts and shares take in part of that weight.", "The d shell of Pu is wide enough to take in part of the neighbours' states, so its weight in the filled states can be too high.", "The remaining notes are on the crystal's structure and ground state.", "With spin–orbit coupling a gap in r²SCAN+U is usually too narrow, so it needn't be nearer the real one than the gap without.", "r²SCAN+U can choose the wrong magnetic order, or give one to a crystal that really has none."], "caution": "The crystal's structure or ground state is in some doubt; see the notes after the results.", "structure": {"cell": {"a": 6.433, "b": 7.029, "c": 8.143, "beta": 126.35}, "sites": [["Pu", "4e", 0.1838, 0.1654, 0.286], ["P", "4e", 0.3053, 0.6654, 0.1914], ["O", "4e", 0.1121, 0.6671, 0.6124], ["O", "4e", 0.1926, 0.509, 0.2498], ["O", "4e", 0.3306, 0.6062, 0.0218], ["O", "4e", 0.4176, 0.2187, 0.1313]], "relaxed_in": "r²SCAN+U (U = 1 eV on Pu)", "starting_structure": "a calculated one from the Materials Project"}, "values": {"filled_shells": {"Pu 6d": {"electrons_per_atom": 1.1, "centre_eV": -5.65, "lower_mark_eV": -8.3, "upper_mark_eV": -3.2}, "Pu 5f": {"electrons_per_atom": 5.2, "centre_eV": -0.66, "lower_mark_eV": -2.4, "upper_mark_eV": -0.1}, "P 3p": {"electrons_per_atom": 1.0, "centre_eV": -7.23, "lower_mark_eV": -7.8, "upper_mark_eV": -5.5}, "O 2p": {"electrons_per_atom": 4.9, "centre_eV": -4.87, "lower_mark_eV": -8.0, "upper_mark_eV": -2.9}}, "shares_within_0.3_eV_of_the_valence_band_top_percent": {"Pu 5f": 94, "O 2p": 4, "Pu 6d": 1, "the rest": 1}, "shares_within_0.3_eV_of_the_conduction_band_bottom_percent": {"Pu 5f": 93, "O 2p": 3, "Pu 6d": 2, "the rest": 2}, "shares_of_the_highest_filled_state_percent": {"Pu 5f": 88, "O 2p": 9, "Pu 6d": 1, "the rest": 1}, "shares_of_the_lowest_empty_state_percent": {"Pu 5f": 94, "Pu 6d": 2, "O 2p": 2, "the rest": 2}}, "ground_state": {"method": "r²SCAN+U", "program": "dft", "energy_above_hull_meV_per_atom": 0, "magnetic_order": "antiferromagnetic", "kind_of_order_is_decided_in_this_method": false}, "notes_on_the_results": {"notes": ["The remaining notes are on the crystal's structure and ground state.", "The ground state's moments on plutonium are the spins alone, without the orbital moments that spin–orbit coupling brings. The real moments on plutonium, and their order, may be quite different, or they may vanish.", "The magnetic order is undecided, since the lowest states are too close to rank with confidence.", "The electrons with a U may settle in several states, and this is the lowest that a search found in this cell."]}, "run_times": {"this_property": ["r²SCAN+U single point with density of states (24 atoms, 4×4×4 k-mesh, 648-point k-mesh for the density of states, spin-polarised): 3.8 min on 16 vCPUs (AMD EPYC)."]}}